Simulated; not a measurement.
{"material": "Fd-3m MgCu₂(100) on Pnma Co₂Si(001)", "family": "joints between two conductors", "design": {"substrate": "Co2Si", "film": "MgCu2", "fit": 1}, "method": "One abrupt interface between two stoichiometric slabs in vacuum, at 0 K, with the film strained to the substrate. Indices are on the axes of each space group's standard setting. Each crystal was relaxed beforehand in r²SCAN+rVV10 in VASP. The learned potential PET-MAD ranked its faces and endings, and with D3 chose the arrangement, and but for magnetic metals and some other magnets set the film's thinning and inner displacements and each slab's far face, which DFT holds as they are. r²SCAN+rVV10 in our DFT code (PAW, 480 eV, dipole correction) relaxed up to 6 Å on each side of the interface, and the same atoms of each slab alone, for up to three pairs of endings. The values are those of the pair with the highest work of separation less the cost of its two cuts, which is the potential's less what the bare slabs gain in DFT.", "check_against_measurements": {"summary": "The works were compared with published values for 30 pairs. The 6 pairs of solid elements, whose values rest on estimated surface energies, were 0.27 J/m² off (root mean square), but the 24 of a metal on a carbide, nitride or boride, mostly measured as liquid drops and then raised by 28% (the median by which the solid metals' calculated surface energies exceed their liquids' measured surface tensions), were 1.3 J/m² too high on average, and their differences hardly beat predicting none (1.15 against 1.26 J/m²). The work functions of 41 faces, nearly all of elements, were 0.31 eV off, and 0.11 eV too low on average. Works between other compounds, and the distance, are unchecked. About a fifth of the library was added after this comparison: most of its magnets, ordered alloys and semimetals, every crystal of over 24 atoms, and those with Pr, Nd or a noble gas.", "properties": {"work of separation": {"bar": "missed, with an error in a change of 1.18 J/m², against a bar of 0.45 and 1.44 for predicting no change", "least_change_taken_as_resolved": "1.45 J/m²"}, "contact potential": {"bar": "missed, with an error in a change of 0.41 eV, against a bar of 0.30 and 0.82 for predicting no change", "least_change_taken_as_resolved": "0.45 eV"}}}, "warnings": ["Co₂Si is taken to have no magnetic order, and so has no spin here, whether or not r²SCAN would give it a moment.", "Nothing tests how far the two crystals would react in time, or whether this interface could be grown. Other faces, endings or oxygen contents can give very different values."], "substrate": {"formula": "Co2Si", "space_group": "Pnma", "lattice_lengths_A": [4.798, 3.659, 6.982], "face": "(001)", "cells_in_the_ending": 1, "outer_planes_before_relaxing": "CoSi, Co at 1.1 Å, Co at 1.5 Å, CoSi at 2.4 Å", "on_the_relaxed_bare_face": "each element's outermost atom lies at a depth of 0.0 Å for Co and 0.2 Å for Si", "bare_work_function_eV": 4.78}, "film": {"formula": "MgCu2", "space_group": "Fd-3m", "lattice_lengths_A": [6.94, 6.94, 6.94], "face": "(100)", "cells_in_the_ending": 1, "outer_planes_before_relaxing": "Cu₂, Mg at 0.9 Å, Cu₂ at 1.7 Å, Mg at 2.6 Å", "on_the_relaxed_bare_face": "each element's outermost atom lies at a depth of 0.0 Å for Cu and 0.6 Å for Mg", "note": "The lattice lengths are the unstrained crystal's, and the bare levels the strained film's.", "bare_work_function_eV": 4.29}, "fit": "3 cells of MgCu₂(100) on 4 of Co₂Si(001), with [011] along [100], in 70.2 Å² and 159 atoms; the film is strained by −0.6% and −2.2% in the plane and +1.5% along its normal", "values": {"work_of_separation_J_per_m2": 3.11, "shortest_distance_across_A": 2.29, "contact_potential_eV": -0.49}, "standard_errors": {"work_of_separation_J_per_m2": 0.04, "contact_potential_eV": 0.3, "shortest_distance_across_A": 0.05}, "definitions": {"work_of_separation_J_per_m2": "The energy to part the interface into two relaxed slabs, with the film still strained.", "shortest_distance_across_A": "The shortest distance between an atom of the substrate and one of the film.", "contact_potential_eV": "The film's work function less the substrate's, on the bare faces that join.", "standard_errors": "Rough allowances for tied endings, a field in a slab, charge in r²SCAN's bands or a semimetal's gap on the k-mesh. They aren't statistical, and leave out the method's own error."}, "search": ["the learned potential PET-MAD, with D3's dispersion, relaxed 32 placings of 2 pairs of endings, and has a work of separation of 3.49 J/m² for this one", "Co₂Si ends, before relaxing and in one cell of its face, in CoSi, Co at 1.1 Å, Co at 1.5 Å, CoSi at 2.4 Å", "MgCu₂ ends, before relaxing and in one cell of its face, in Cu₂, Mg at 0.9 Å, Cu₂ at 1.7 Å, Mg at 2.6 Å"], "other_endings": ["in the same DFT with MgCu₂ ending in Mg, Cu₂ at 0.9 Å, Mg at 1.7 Å, Cu₂ at 2.6 Å, which ranks 0.07 J/m² behind: contact potential −1.09 eV and work of separation 3.04 J/m², with a bare work function of 3.69 eV for MgCu₂ and Mg–Co nearest across (its joined cell's furthest atom, of Mg, moved 1.04 Å)", "another pair of endings ties with the first, in this ranking or in the potential's alone, so its values could have come first"], "bonding": "shortest distance across 2.29 Å (Cu–Si, the film's atom first); contacts within 1.17 times their covalent radii and 0.7 Å of both atoms' shortest: Cu–Si 11.4 per nm² at 2.29–2.69 Å, Cu–Co 19.9 per nm² at 2.36–2.84 Å, Mg–Co 7.1 per nm² at 2.59–2.97 Å, Mg–Si 2.8 per nm² at 2.91 Å", "structure": {"cell_A": [[0.0, 4.798, 0.0], [-14.637, 0.0, 0.0], [0.0, 0.0, 38.4]], "symbols": "Co Si Co Co Si Co Co Si Co Co Si Co Co Si Co Co Si Co Co Si Co Co Si Co Co Si Co Co Si Co Co Si Co Co Si Co Co Si Co Co Si Co Co Si Co Co Si Co Co Si Co Co Si Co Co Si Co Co Si Co Co Si Co Co Si Co Co Si Co Co Si Co Co Si Co Co Si Co Co Si Co Co Si Co Co Si Co Co Si Co Co Si Co Co Si Co Mg Cu Cu Mg Cu Cu Mg Cu Cu Mg Cu Cu Mg Cu Cu Mg Cu Cu Mg Cu Cu Mg Cu Cu Mg Cu Cu Mg Cu Cu Mg Cu Cu Mg Cu Cu Mg Cu Cu Mg Cu Cu Mg Cu Cu Mg Cu Cu Mg Cu Cu Mg Cu Cu Mg Cu Cu Mg Cu Cu Mg Cu Cu", "substrate_atoms": 96, "positions_from_the_learned_potential_A": [[-10.06, 1.4, 6.51], [-10.07, 3.73, 6.66], [-8.24, 0.18, 7.43], [-8.24, 2.61, 7.78], [-10.06, 1.5, 8.69], [-10.06, 3.97, 8.96], [-8.24, 0.81, 9.8], [-8.23, 3.32, 10.08], [-10.06, 2.22, 10.9], [-10.06, 4.62, 11.33], [-8.23, 0.95, 12.09], [-8.23, 3.22, 12.38], [-10.06, 1.57, 13.28], [-10.06, 3.84, 13.57], [-8.23, 0.18, 14.33], [-8.23, 2.57, 14.76], [-10.06, 1.49, 15.58], [-10.06, 4.01, 15.86], [-8.25, 0.82, 16.71], [-8.24, 3.31, 16.93], [-10.06, 2.23, 17.88], [-10.06, 4.64, 18.35], [-8.19, 1.13, 18.96], [-8.15, 3.38, 19.16], [-6.4, 1.4, 6.51], [-6.41, 3.73, 6.66], [-4.58, 0.18, 7.43], [-4.58, 2.61, 7.78], [-6.41, 1.5, 8.69], [-6.4, 3.97, 8.96], [-4.58, 0.81, 9.8], [-4.57, 3.32, 10.08], [-6.4, 2.22, 10.9], [-6.4, 4.62, 11.33], [-4.57, 0.95, 12.09], [-4.57, 3.22, 12.38], [-6.4, 1.57, 13.28], [-6.4, 3.84, 13.57], [-4.57, 0.18, 14.34], [-4.56, 2.58, 14.79], [-6.39, 1.45, 15.57], [-6.38, 3.97, 15.84], [-4.55, 0.82, 16.74], [-4.55, 3.32, 17.05], [-6.42, 2.19, 17.8], [-6.42, 4.62, 18.15], [-4.68, 1.09, 18.97], [-4.76, 3.29, 19.3], [-2.75, 1.4, 6.51], [-2.75, 3.73, 6.66], [-0.92, 0.18, 7.43], [-0.92, 2.61, 7.78], [-2.75, 1.5, 8.69], [-2.75, 3.97, 8.96], [-0.92, 0.81, 9.8], [-0.91, 3.32, 10.08], [-2.74, 2.22, 10.9], [-2.74, 4.62, 11.33], [-0.91, 0.95, 12.09], [-0.91, 3.22, 12.38], [-2.74, 1.57, 13.28], [-2.74, 3.84, 13.57], [-0.92, 0.18, 14.34], [-0.93, 2.58, 14.79], [-2.74, 1.49, 15.6], [-2.74, 4.0, 15.91], [-0.94, 0.82, 16.74], [-0.94, 3.32, 17.05], [-2.74, 2.2, 17.98], [-2.74, 4.6, 18.46], [-0.81, 1.09, 18.97], [-0.73, 3.29, 19.3], [-13.72, 1.4, 6.51], [-13.73, 3.73, 6.66], [-11.89, 0.18, 7.43], [-11.9, 2.61, 7.78], [-13.72, 1.5, 8.69], [-13.72, 3.97, 8.96], [-11.89, 0.81, 9.8], [-11.89, 3.32, 10.08], [-13.72, 2.22, 10.9], [-13.72, 4.62, 11.33], [-11.89, 0.95, 12.09], [-11.89, 3.22, 12.38], [-13.72, 1.57, 13.28], [-13.72, 3.84, 13.57], [-11.9, 0.18, 14.33], [-11.9, 2.57, 14.76], [-13.73, 1.44, 15.57], [-13.74, 3.97, 15.84], [-11.88, 0.82, 16.71], [-11.88, 3.31, 16.93], [-13.71, 2.19, 17.8], [-13.71, 4.61, 18.15], [-11.93, 1.13, 18.96], [-11.97, 3.39, 19.16], [-10.08, 0.02, 31.89], [-6.43, 2.42, 31.11], [-8.83, 2.42, 31.11], [-7.63, 0.02, 30.23], [-10.07, 1.21, 29.37], [-10.07, 3.61, 29.37], [-7.63, 2.41, 28.48], [-8.85, 0.01, 27.63], [-6.41, 0.01, 27.63], [-10.07, 2.41, 26.76], [-7.63, 3.61, 25.9], [-7.63, 1.21, 25.9], [-10.07, 0.01, 25.05], [-6.41, 2.42, 24.15], [-8.84, 2.42, 24.2], [-7.61, 0.0, 23.29], [-10.06, 1.19, 22.58], [-10.07, 3.58, 22.5], [-7.6, 2.39, 21.48], [-8.88, 0.02, 20.86], [-6.44, 4.73, 20.58], [-5.2, 0.02, 31.89], [-1.55, 2.42, 31.11], [-3.95, 2.42, 31.11], [-2.75, 0.02, 30.23], [-5.19, 1.21, 29.37], [-5.19, 3.61, 29.37], [-2.75, 2.41, 28.48], [-3.97, 0.01, 27.63], [-1.53, 0.01, 27.63], [-5.19, 2.41, 26.76], [-2.75, 3.61, 25.9], [-2.75, 1.21, 25.9], [-5.19, 0.01, 25.01], [-1.53, 2.41, 24.14], [-3.97, 2.41, 24.14], [-2.75, 0.03, 23.27], [-5.24, 1.19, 22.43], [-5.21, 3.58, 22.39], [-2.75, 2.45, 20.95], [-3.91, 0.04, 20.85], [-1.6, 0.04, 20.85], [-0.32, 0.02, 31.89], [-11.31, 2.42, 31.11], [-13.71, 2.42, 31.11], [-12.51, 0.02, 30.23], [-0.32, 1.21, 29.37], [-0.31, 3.61, 29.37], [-12.51, 2.41, 28.48], [-13.73, 0.01, 27.63], [-11.29, 0.01, 27.63], [-0.31, 2.41, 26.76], [-12.51, 3.61, 25.9], [-12.51, 1.21, 25.9], [-0.31, 0.01, 25.01], [-11.3, 2.42, 24.2], [-13.73, 2.42, 24.15], [-12.52, 0.0, 23.29], [-0.26, 1.19, 22.43], [-0.29, 3.58, 22.38], [-12.56, 2.39, 21.47], [-13.69, 4.74, 20.58], [-11.27, 0.04, 20.87]], "relaxed_positions_A": [[-10.06, 1.4, 6.51], [-10.07, 3.73, 6.66], [-8.24, 0.18, 7.43], [-8.24, 2.61, 7.78], [-10.06, 1.5, 8.69], [-10.06, 3.97, 8.96], [-8.24, 0.81, 9.8], [-8.23, 3.32, 10.08], [-10.06, 2.22, 10.9], [-10.06, 4.62, 11.33], [-8.23, 0.95, 12.09], [-8.23, 3.22, 12.38], [-10.06, 1.57, 13.28], [-10.06, 3.84, 13.57], [-8.23, 0.2, 14.35], [-8.23, 2.6, 14.78], [-10.06, 1.49, 15.59], [-10.06, 4.0, 15.87], [-8.26, 0.83, 16.73], [-8.24, 3.33, 16.98], [-10.06, 2.23, 17.92], [-10.06, 4.64, 18.36], [-8.19, 1.1, 18.99], [-8.14, 3.35, 19.21], [-6.4, 1.4, 6.51], [-6.41, 3.73, 6.66], [-4.58, 0.18, 7.43], [-4.58, 2.61, 7.78], [-6.41, 1.5, 8.69], [-6.4, 3.97, 8.96], [-4.58, 0.81, 9.8], [-4.57, 3.32, 10.08], [-6.4, 2.22, 10.9], [-6.4, 4.62, 11.33], [-4.57, 0.95, 12.09], [-4.57, 3.22, 12.38], [-6.4, 1.57, 13.28], [-6.4, 3.84, 13.57], [-4.57, 0.2, 14.36], [-4.56, 2.6, 14.81], [-6.39, 1.45, 15.59], [-6.38, 3.97, 15.85], [-4.54, 0.84, 16.76], [-4.55, 3.35, 17.1], [-6.42, 2.18, 17.83], [-6.42, 4.61, 18.15], [-4.68, 1.05, 19.0], [-4.78, 3.26, 19.34], [-2.75, 1.4, 6.51], [-2.75, 3.73, 6.66], [-0.92, 0.18, 7.43], [-0.92, 2.61, 7.78], [-2.75, 1.5, 8.69], [-2.75, 3.97, 8.96], [-0.92, 0.81, 9.8], [-0.91, 3.32, 10.08], [-2.74, 2.22, 10.9], [-2.74, 4.62, 11.33], [-0.91, 0.95, 12.09], [-0.91, 3.22, 12.38], [-2.74, 1.57, 13.28], [-2.74, 3.84, 13.57], [-0.92, 0.2, 14.36], [-0.93, 2.6, 14.81], [-2.74, 1.49, 15.6], [-2.74, 3.99, 15.91], [-0.95, 0.84, 16.76], [-0.94, 3.35, 17.1], [-2.74, 2.2, 18.02], [-2.75, 4.61, 18.47], [-0.81, 1.05, 19.01], [-0.71, 3.26, 19.34], [-13.72, 1.4, 6.51], [-13.73, 3.73, 6.66], [-11.89, 0.18, 7.43], [-11.9, 2.61, 7.78], [-13.72, 1.5, 8.69], [-13.72, 3.97, 8.96], [-11.89, 0.81, 9.8], [-11.89, 3.32, 10.08], [-13.72, 2.22, 10.9], [-13.72, 4.62, 11.33], [-11.89, 0.95, 12.09], [-11.89, 3.22, 12.38], [-13.72, 1.57, 13.28], [-13.72, 3.84, 13.57], [-11.89, 0.2, 14.35], [-11.9, 2.6, 14.78], [-13.73, 1.45, 15.59], [-13.75, 3.97, 15.85], [-11.87, 0.83, 16.73], [-11.88, 3.33, 16.98], [-13.71, 2.18, 17.84], [-13.71, 4.61, 18.16], [-11.94, 1.1, 18.99], [-11.98, 3.35, 19.21], [-10.08, -0.01, 32.01], [-6.43, 2.39, 31.23], [-8.83, 2.39, 31.23], [-7.63, -0.01, 30.35], [-10.07, 1.19, 29.49], [-10.07, 3.59, 29.49], [-7.63, 2.39, 28.6], [-8.85, -0.01, 27.75], [-6.41, -0.01, 27.75], [-10.07, 2.39, 26.88], [-7.63, 3.59, 26.02], [-7.63, 1.19, 26.02], [-10.07, -0.01, 25.14], [-6.41, 2.39, 24.25], [-8.84, 2.4, 24.29], [-7.61, -0.02, 23.36], [-10.07, 1.17, 22.65], [-10.07, 3.56, 22.58], [-7.59, 2.36, 21.54], [-8.88, 0.01, 20.92], [-6.43, 4.69, 20.62], [-5.2, -0.01, 32.01], [-1.55, 2.39, 31.23], [-3.95, 2.39, 31.23], [-2.75, -0.01, 30.35], [-5.19, 1.19, 29.49], [-5.19, 3.59, 29.49], [-2.75, 2.39, 28.6], [-3.97, -0.01, 27.75], [-1.53, -0.01, 27.75], [-5.19, 2.39, 26.88], [-2.75, 3.59, 26.02], [-2.75, 1.19, 26.02], [-5.18, -0.01, 25.1], [-1.52, 2.4, 24.24], [-3.98, 2.4, 24.24], [-2.75, 0.02, 23.33], [-5.23, 1.17, 22.5], [-5.21, 3.56, 22.47], [-2.75, 2.42, 20.98], [-3.91, 0.02, 20.9], [-1.59, 0.02, 20.9], [-0.32, -0.01, 32.01], [-11.31, 2.39, 31.23], [-13.71, 2.39, 31.23], [-12.51, -0.01, 30.35], [-0.31, 1.19, 29.49], [-0.31, 3.59, 29.49], [-12.51, 2.39, 28.6], [-13.73, -0.01, 27.75], [-11.28, -0.01, 27.75], [-0.31, 2.39, 26.88], [-12.51, 3.59, 26.02], [-12.51, 1.19, 26.02], [-0.32, -0.01, 25.1], [-11.3, 2.4, 24.29], [-13.73, 2.39, 24.24], [-12.53, -0.02, 23.36], [-0.27, 1.17, 22.5], [-0.29, 3.56, 22.47], [-12.55, 2.36, 21.54], [-13.7, 4.69, 20.62], [-11.26, 0.01, 20.92]], "largest_force_eV_per_A": 0.017}, "notes_on_the_results": {"warnings": ["Co₂Si relaxed to a volume 6% under that of the measured structure from which it started."]}, "run_times": ["structure search with the learned potential PET-MAD and D3 (159 atoms): 218 s on 16 vCPUs (Intel Xeon).", "r²SCAN+rVV10 relaxation of a slab in our DFT code, 5 runs (63 to 159 atoms): 66 to 896 s each on 16 vCPUs (AMD EPYC, Intel Xeon).", "r²SCAN+rVV10 single point of a slab in our DFT code, 5 runs (63 to 159 atoms): 79 to 674 s each on 16 vCPUs (AMD EPYC)."]}